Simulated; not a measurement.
{"material": "amorphous Ti₆₂Hf₃₀Ta₈ oxide", "nominal_atomic_percent": {"Hf": 9.87, "O": 67.11, "Ta": 2.63, "Ti": 20.39}, "how_its_cells_were_made": "The learned potential PET-MAD-S 1.6 cooled 6 melts of about 99 atoms (starting temperature 3600 to 4400 K) at 79 to 96 K/ps, with its pressure corrected to DFT's, to 45% of their starting temperature, and then to 300 K in a few ps. VASP, in r²SCAN+rVV10 without spin, then relaxed each glass's atoms and volume at 0 K. Springs kept the hot anions from pairing. So fast a quench leaves more disorder than a real glass has, and the composition may really crystallise or unmix.", "cell": "Number 3 of 6. One cell's values scatter about the glass's.", "atoms_in_the_cell": {"Hf": 10, "O": 65, "Ta": 2, "Ti": 20}, "structure": {"method": "A learned potential's quench, last relaxed in r²SCAN+rVV10 by our DFT code.", "cubic_cell_side_angstrom": 10.36, "positions_angstrom": {"Hf": [[1.82, 4.81, 7.41], [2.25, 8.71, 6.35], [2.82, 2.33, 9.21], [6.5, 6.2, 5.58], [7.37, 9.33, 6.67], [9.36, 6.88, 7.36], [4.51, 6.94, 8.09], [5.24, 3.42, 7.07], [7.87, 2.21, 9.39], [9.87, 8.5, 4.5]], "O": [[4.58, 2.48, 5.32], [0.86, 2.04, 4.64], [1.73, 2.25, 7.32], [1.64, 5.74, 4.08], [7.83, 7.95, 0.8], [8.36, 7.69, 5.71], [8.4, 5.29, 1.04], [9.44, 1.15, 2.7], [3.6, 8.55, 1.96], [5.61, 5.37, 7.41], [5.86, 10.03, 2.69], [3.23, 0.72, 3.66], [6.61, 3.92, 5.42], [9.96, 9.77, 0.41], [3.78, 8.86, 7.79], [7.18, 3.31, 2.36], [2.54, 4.01, 5.58], [1.38, 2.66, 1.35], [5.67, 5.41, 0.73], [6.08, 7.73, 6.94], [0.99, 1.3, 9.54], [8.31, 6.01, 9.1], [0.35, 5.92, 8.49], [7.3, 5.76, 3.65], [7.07, 2.7, 7.53], [8.6, 8.49, 8.29], [8.93, 10.15, 5.41], [1.13, 9.71, 4.7], [7.3, 1.46, 4.08], [3.12, 0.35, 6.2], [1.59, 0.31, 1.92], [3.48, 1.1, 0.29], [9.13, 3.64, 8.48], [7.63, 0.63, 0.6], [6.41, 8.0, 4.34], [5.79, 10.29, 5.92], [9.44, 1.96, 6.51], [3.61, 3.56, 0.61], [8.35, 9.19, 3.06], [9.33, 2.83, 0.4], [3.07, 5.87, 2.0], [10.31, 4.46, 2.87], [1.44, 4.02, 9.41], [8.16, 5.43, 6.63], [0.13, 4.53, 6.2], [0.96, 8.11, 2.79], [3.28, 6.37, 9.85], [9.36, 6.83, 3.18], [3.58, 4.06, 8.16], [4.46, 1.74, 8.08], [6.43, 10.09, 8.37], [0.49, 7.58, 6.06], [8.99, 3.4, 4.55], [8.93, 0.64, 8.68], [5.52, 7.49, 9.83], [2.7, 3.26, 3.36], [4.55, 5.94, 5.01], [2.73, 6.63, 7.1], [5.01, 2.07, 2.34], [0.7, 5.72, 0.77], [6.19, 2.97, 10.09], [5.72, 7.36, 2.2], [0.93, 9.83, 7.45], [5.06, 4.33, 3.16], [3.41, 8.55, 4.55]], "Ta": [[0.1, 1.33, 0.99], [3.06, 1.79, 2.0]], "Ti": [[9.34, 1.49, 4.65], [5.9, 2.84, 3.98], [9.74, 4.81, 9.8], [0.32, 1.07, 7.79], [2.42, 5.03, 0.36], [8.46, 3.62, 6.48], [8.47, 9.53, 9.92], [5.52, 3.63, 1.23], [7.56, 7.52, 2.77], [0.73, 6.26, 2.57], [2.2, 9.41, 3.19], [8.42, 4.57, 2.78], [0.75, 3.96, 4.55], [2.74, 1.82, 5.26], [4.85, 0.03, 7.45], [4.32, 7.1, 1.03], [7.49, 0.44, 2.51], [3.47, 4.97, 3.96], [7.1, 6.45, 10.35], [4.96, 8.68, 3.47]]}}, "density": {"method": "The volume that VASP's r²SCAN+rVV10 gave after the learned potential's quench.", "known_error": "It was 4% from the measured density (root mean square) in 45 oxide glasses and dense films.", "g_per_cm3": 6.19}, "thermal_conductivity": {"method": "Calculated by the harmonic theory of Allen and Feldman, in r²SCAN+rVV10 without spin, by our plane-wave PAW DFT code. That relaxed the cell's atoms again at its volume, to 0.003 eV/Å, and found its force constants by perturbation theory, at 500 eV and Γ. They were interpolated to 4×4×4 wavevectors, with the long-ranged forces of the Born charges. A mode's diffusivity sums its couplings to the others by the heat flux, and we gave that sum's delta function a Gaussian's standard deviation of 1.3 meV, which is four spacings of the lower half of the modes. The modes have Bose–Einstein statistics, and the structure is frozen at every temperature. Anharmonicity, the long free paths of sound waves, any electrons' heat and a film's interfaces are left out.", "known_error": "It usually reads low, and it failed its check on films. For about 55 bulk oxide glasses at room temperature, it gave a median 0.8 of the measured value, and 0.65 to 1.1 for eight in ten. About a quarter of those were measured as diffusivities, which we multiplied by our own heat capacities. For 19 oxide and nitride films the median was 0.8 too, but that range was 0.5 to 1.6, and it predicted the changes between one laboratory's films no better than assuming none. In–Zn and In–Ga–Zn oxides read 0.45 to 0.75, and no oxide of Hf or Zr could be checked. Other temperatures are nearly unchecked, and the cold values can be much lower still, as Si₃N₄'s was at 100 K.", "at_300_k_w_per_m_k": 0.992, "along_x_y_and_z_at_300_k_w_per_m_k": [1.12, 0.94, 0.919], "by_temperature_w_per_m_k": {"100 K": 0.425, "150 K": 0.632, "200 K": 0.791, "250 K": 0.908, "300 K": 0.992, "400 K": 1.1, "500 K": 1.16, "600 K": 1.19}}, "dielectric_response": {"method": "Perturbation theory in r²SCAN+rVV10 by our DFT code, on a shifted 2×2×2 mesh, with the ions' part from the harmonic modes at Γ. One soft mode can dominate that part in a cell.", "known_error": "These weren't themselves checked against measurements. In 356 oxide cells both constants were a median 2% above those of a method in VASP, whose static constant erred by about 25% against measured oxides. That one was 1.6 to 1.8 times too high for five of nine films with much La or Zr, and only 0.4 to 0.6 of the four highest measured constants, those of Nb₂O₅, SrTa₂O₆, LaLuO₃ and a bismuth borate.", "electronic_dielectric_constant": 5.3, "static_dielectric_constant": 27.5, "mean_born_charges_e": {"Hf": 5.3, "O": -2.6, "Ta": 6.57, "Ti": 5.13}}, "run_times": ["r²SCAN+rVV10 relaxation, perturbation theory with a field and Allen–Feldman sums in our DFT code (97 atoms): 650 s on 16 vCPUs (AMD EPYC)."]}